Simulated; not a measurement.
{"formula": "SnGeTe2", "space_group": "R3m", "property": "second-order optical susceptibility", "method": {"name": "r²SCAN perturbation theory to third order, for the electrons at low frequency with the ions held, on the structure from r²SCAN+rVV10", "program": "The DFT code, with our own scripts for the figures over directions", "known_error": "The error of these figures isn't known, since our tests against measurement counted no such run."}, "notes": ["The response has local fields but no excitons, and keeps r²SCAN's own gap, which is about 0.4 eV on its k-mesh, though a mesh can miss the band edges.", "Where a cation has a lone pair, as Pb, Bi and Sn can, r²SCAN can greatly overstate the polar distortion, as it did in PbTiO₃ and Sn₂P₂S₆.", "The remaining notes are on the crystal's structure and ground state.", "With spin–orbit coupling a gap in r²SCAN+rVV10 is usually too narrow, so it needn't be nearer the real one than the gap without."], "caution": "Some of these results are doubtful; see the notes after them.", "structure": {"cell": {"a": 4.184, "c": 24.708}, "sites": [["Sn", "3a", 0, 0, 0], ["Ge", "3a", 0, 0, 0.1752], ["Te", "3a", 0, 0, 0.5974], ["Te", "3a", 0, 0, 0.7841]], "relaxed_in": "r²SCAN+rVV10", "starting_structure": "a calculated one from the Alexandria database"}, "values": {"powder_d_pm_per_V": null, "largest_d_with_pump_and_harmonic_polarised_alike_pm_per_V": null}, "ground_state": {"method": "r²SCAN+rVV10", "program": "dft", "energy_above_hull_meV_per_atom": 63, "magnetic_order": "none"}, "notes_on_the_results": {"notes": ["This run failed a check, so its figures are only in these notes, as calculated, and aren't given as values. In r²SCAN+rVV10 the gap is only 0.13 eV, under our limit of 0.3 eV, below which a response of third order may be far off.", "d = χ⁽²⁾/2 in pm/V, with x along a and z along c: d₃₃ = +587, d₃₁ = +195, d₂₂ = +159, and symmetry gives the rest.", "Kurtz and Perry's root mean square over orientations, as for a powder, is 373 pm/V. With the pump and its harmonic polarised alike, d reaches 587 pm/V, along c.", "The electrons' refractive index at low frequency is 4.428 for light polarised across c and 4.292 along it. Miller's ratio, the powder's d over the cube of the mean susceptibility of 18.2, is 0.062 pm/V. The run bounds its own numerical error at 0.28 pm/V in an entry of d.", "Spin–orbit coupling, which this response leaves out, closes the crystal's calculated gap, and if it closes the real one these values don't hold.", "The remaining notes are on the crystal's structure and ground state.", "Another structure of this formula, one from Alexandria in space group R-3m, lies 27 meV per atom below the crystal.", "In r²SCAN+rVV10, a gap as narrow as this crystal's is often half the real one, or less."]}, "run_times": {"this_property": ["r²SCAN DFPT Raman tensors and χ⁽²⁾ with their ground state (4 atoms, 6×6×6 k-mesh, 10×10×10 k-mesh for the density and further k-points of its own for the field's response): 7.0 min on 16 vCPUs (AMD EPYC)."]}}